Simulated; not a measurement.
{"formula": "In3SbS6", "space_group": "P2_1/m", "property": "dielectric response", "method": {"name": "r²SCAN perturbation theory for the field, and r²SCAN+rVV10 finite displacements for the vibrations, at 0 K", "program": "dft", "known_error": "In our tests against measurements, in r²SCAN, electronic permittivities of main-group and closed-shell compounds were typically 4% too high (65 crystals)."}, "notes": ["The indices and the reflectance, at normal incidence, hold well below the gap and above the vibrations, and the polarisability is by Clausius and Mossotti's relation. A single permittivity is a mean over directions, and the single index and the reflectance follow from the mean electronic permittivity. The principal indices are listed lowest first, and the birefringence is their spread.", "Tensors have x along a and y in the plane of a and b, and a Born tensor is that of the atom at its site's listed position, with a row for each direction of the field. An element's sites are numbered in the structure's order.", "The listed frequencies are harmonic, at Γ and transverse, with each degenerate set given once, and a negative one is imaginary. Stability away from Γ wasn't calculated.", "The values leave out spin–orbit coupling.", "The remaining notes are on the crystal's structure and ground state.", "The gap in r²SCAN+rVV10 is typically 20 to 30% too narrow, by our tests."], "values": {"static_permittivity": null, "electronic_permittivity": 8.41, "ionic_permittivity": null, "refractive_index": 2.9, "principal_refractive_indices": [2.639, 2.931, 3.113], "birefringence": 0.474, "reflectance_below_the_gap": 0.237, "electronic_polarisability_Å3_per_formula_unit": 39.0, "static_permittivity_tensor": null, "electronic_permittivity_tensor": [[8.19, 0, -0.7], [0, 9.69, 0], [-0.7, 0, 7.36]], "born_charges_e": [{"site": "In1", "mean": 3.44, "tensor": [[3.41, 0, -0.61], [0, 4.21, 0], [-0.03, 0, 2.71]]}, {"site": "In2", "mean": 3.52, "tensor": [[3.45, 0, -0.1], [0, 3.89, 0], [0.44, 0, 3.22]]}, {"site": "In3", "mean": 3.58, "tensor": [[3.15, 0, -0.69], [0, 3.82, 0], [-1.33, 0, 3.76]]}, {"site": "Sb", "mean": 4.85, "tensor": [[3.97, 0, -0.36], [0, 7.37, 0], [-0.61, 0, 3.22]]}, {"site": "S1", "mean": -2.23, "tensor": [[-2.89, 0, 0.66], [0, -2.43, 0], [0.27, 0, -1.38]]}, {"site": "S2", "mean": -2.23, "tensor": [[-2.0, 0, 0.09], [0, -2.49, 0], [0.54, 0, -2.2]]}, {"site": "S3", "mean": -3.11, "tensor": [[-1.18, 0, 0.19], [0, -4.92, 0], [-0.1, 0, -3.21]]}, {"site": "S4", "mean": -2.99, "tensor": [[-2.57, 0, 0.04], [0, -3.87, 0], [0.45, 0, -2.54]]}, {"site": "S5", "mean": -2.14, "tensor": [[-2.01, 0, 0.59], [0, -2.52, 0], [0.33, 0, -1.89]]}, {"site": "S6", "mean": -2.69, "tensor": [[-3.33, 0, 0.19], [0, -3.07, 0], [0.05, 0, -1.67]]}], "infrared_active_frequencies_cm-1": [-7, 25, 44, 49, 53, 60, 81, 83, 97, 114, 154, 165, 192, 219, 223, 233, 241, 243, 255, 262, 265, 267, 287, 296, 302, 321, 352], "permittivity_that_each_adds": null, "other_optical_frequencies_cm-1": [-21, 43, 48, 53, 57, 74, 75, 82, 110, 111, 127, 133, 164, 177, 192, 204, 213, 219, 228, 247, 260, 263, 268, 285, 289, 290, 295, 307, 312, 358], "highest_polar_longitudinal_frequency_cm-1": 360}, "structure": {"cell": {"a": 10.661, "b": 3.86, "c": 12.474, "beta": 116.49}, "sites": [["In", "2e", 0.0292, 0.25, 0.1329], ["In", "2e", 0.2212, 0.25, 0.7125], ["In", "2e", 0.6216, 0.25, 0.4696], ["Sb", "2e", 0.4109, 0.25, 0.0915], ["S", "2e", 0.0138, 0.25, 0.7531], ["S", "2e", 0.3505, 0.25, 0.3913], ["S", "2e", 0.475, 0.25, 0.7447], ["S", "2e", 0.6463, 0.25, 0.0896], ["S", "2e", 0.8345, 0.25, 0.4341], ["S", "2e", 0.8371, 0.25, 0.9185]], "relaxed_in": "r²SCAN+rVV10", "starting_structure": "a calculated one from the Alexandria database"}, "ground_state": {"method": "r²SCAN+rVV10", "program": "dft", "energy_above_hull_meV_per_atom": 32, "magnetic_order": "none"}, "notes_on_the_results": {"notes": ["The static permittivity is too unsure to count as a result. A vibration at Γ is imaginary, at 21i cm⁻¹, so in r²SCAN+rVV10 the crystal would distort, unless zero-point motion or heat holds it. The ions' response holds only at a minimum. Moving the atoms along the vibration at 21i cm⁻¹ would lower the space group to P-1. From the electrons and the real vibrations alone, the static permittivity would be 54.1 along b, and from 16.5 to 31.0 in the plane of a and c, with a mean of 33.9.", "The lowest optical vibration's kinetic energy is 84% Sb and 12% In, and the highest one's 90% S.", "By site, the lowest vibration's kinetic energy is 84% Sb and 11% In2.", "The structure's symmetry forbids piezoelectricity."]}, "run_times": {"this_property": ["r²SCAN+rVV10 finite-difference Γ-point phonons with their ground state (20 atoms, 40 k-points): 4.1 min on 16 vCPUs (AMD EPYC).", "r²SCAN DFPT permittivity and Born charges with their ground state (20 atoms, 40 k-points, further k-points of its own for the field's response): 5.0 min on 4 vCPUs (Intel Xeon 6975P-C).", "Together these used 85 vCPU-minutes."]}}